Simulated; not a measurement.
{"formula": "MnBr2", "space_group": "P-3m1", "property": "magnetic order and moments", "units": {"net spin moment": "μB per formula unit", "spin moment of Mn": "μB"}, "notes": ["An atom's calculated moment is the spin within a sphere whose radius is about 0.4 of its shortest bond. That isn't what is measured: in an ionic crystal it leaves out part of the ion's spin, a tenth in one test. So no difference from a measured moment is worked out.", "A ground state's magnetic order is among collinear orders.", "A ground state's net spin moment is of the spins alone.", "A ground state's spin moment of Mn is of the spin within an atomic sphere.", "A hybrid's magnetic order is among a few collinear orders from r²SCAN's search.", "The starting structure is a calculated one from the Materials Project, with 3 atoms in the primitive cell.", "The ground states with a U are in r²SCAN+U+rVV10 (U = 1.7 eV on Mn) and PBE+U (U = 3.9 eV on Mn).", "Each ground state has the lowest of a few collinear magnetic orders, which needn't be the real crystal's.", "A method without structure_from relaxed the crystal itself. Its time sums all of its runs on this crystal, with any search of magnetic orders. A method with structure_from starts from that ground state, whose runs its time leaves out, and so does one with relaxed_again_from, which then relaxes the crystal by its own method. Runs on elements and free atoms, which many crystals share, are mostly left out too. Machines differ, so like runs' times can differ severalfold. K-points are counted before symmetry."], "caution": "Some of these results are doubtful; see the notes after them.", "calculated": {"the local density approximation": [{"method": "LDA", "program": "our DFT code", "qualified_as": {"net spin moment": "in its own antiferromagnetic order"}, "values": {"magnetic order": "antiferromagnetic", "net spin moment": 0.0, "spin moment of Mn": 4.22}, "vCPU_hours": 0.28, "longest_run": "Our DFT code, LDA single point with band energies (12 atoms, 216 k-points, bands at 78 k-points, spin-polarised): 10 s on 16 vCPUs (AMD EPYC)"}], "GGAs": [{"method": "BLYP", "program": "our DFT code", "qualified_as": {"net spin moment": "in its own antiferromagnetic order"}, "caution": "Some of these results are doubtful; see the notes after them.", "values": {"magnetic order": "antiferromagnetic", "net spin moment": 0.0, "spin moment of Mn": 4.42}, "vCPU_hours": 0.75, "longest_run": "Our DFT code, BLYP relaxation (6 atoms, 288 k-points, spin-polarised, cell with vacuum, 15 steps): 73 s on 16 vCPUs (Intel Xeon)"}, {"method": "PBE", "program": "VASP 6.6.1", "qualified_as": {"net spin moment": "in its own antiferromagnetic order"}, "values": {"magnetic order": "antiferromagnetic", "net spin moment": 0.0, "spin moment of Mn": 4.4}}, {"method": "PBE", "program": "our DFT code", "qualified_as": {"net spin moment": "in its own antiferromagnetic order"}, "values": {"magnetic order": "antiferromagnetic", "net spin moment": 0.0, "spin moment of Mn": 4.4}, "vCPU_hours": 0.53, "longest_run": "Our DFT code, PBE relaxation (6 atoms, 288 k-points, spin-polarised, 8 steps): 39 s on 16 vCPUs (Intel Xeon)"}, {"method": "PBEsol", "program": "our DFT code", "qualified_as": {"net spin moment": "in its own antiferromagnetic order"}, "values": {"magnetic order": "antiferromagnetic", "net spin moment": 0.0, "spin moment of Mn": 4.33}, "vCPU_hours": 0.34, "longest_run": "Our DFT code, PBEsol relaxation (6 atoms, 288 k-points, spin-polarised, 4 steps): 13 s on 16 vCPUs (AMD EPYC)"}, {"method": "PBEsol", "program": "VASP 6.6.1", "qualified_as": {"net spin moment": "in its own antiferromagnetic order"}, "values": {"magnetic order": "antiferromagnetic", "net spin moment": 0.0, "spin moment of Mn": 4.33}}, {"method": "revPBE", "program": "our DFT code", "qualified_as": {"net spin moment": "in its own antiferromagnetic order"}, "caution": "Some of these results are doubtful; see the notes after them.", "values": {"magnetic order": "antiferromagnetic", "net spin moment": 0.0, "spin moment of Mn": 4.45}, "vCPU_hours": 0.92, "longest_run": "Our DFT code, revPBE single point with band energies (12 atoms, 144 k-points, bands at 65 k-points, spin-polarised): 61 s on 16 vCPUs (Intel Xeon)", "notes_on_the_results": {"notes": ["By our own fit to the orders' energies, the Mn–Mn pairs at 3.95 Å favour opposed spins, yet this order has 1/3 of them parallel. So a non-collinear order, which this search leaves out, may be lower."]}}, {"method": "RPBE", "program": "our DFT code", "qualified_as": {"net spin moment": "in its own antiferromagnetic order"}, "caution": "Some of these results are doubtful; see the notes after them.", "values": {"magnetic order": "antiferromagnetic", "net spin moment": 0.0, "spin moment of Mn": 4.47}, "vCPU_hours": 0.45, "longest_run": "Our DFT code, RPBE single point with band energies (12 atoms, 144 k-points, bands at 30 k-points, spin-polarised): 16 s on 16 vCPUs (AMD EPYC)", "notes_on_the_results": {"notes": ["By our own fit to the orders' energies, the Mn–Mn pairs at 3.97 Å favour opposed spins, yet this order has 1/3 of them parallel. So a non-collinear order, which this search leaves out, may be lower."]}}], "GGAs with dispersion forces": [{"method": "BEEF-vdW", "program": "VASP 6.6.1", "qualified_as": {"net spin moment": "in its own antiferromagnetic order"}, "values": {"magnetic order": "antiferromagnetic", "net spin moment": 0.0, "spin moment of Mn": 4.48}}, {"method": "optB86b-vdW", "program": "VASP 6.6.1", "qualified_as": {"net spin moment": "in its own antiferromagnetic order"}, "values": {"magnetic order": "antiferromagnetic", "net spin moment": 0.0, "spin moment of Mn": 4.37}}, {"method": "optB88-vdW", "program": "VASP 6.6.1", "qualified_as": {"net spin moment": "in its own antiferromagnetic order"}, "values": {"magnetic order": "antiferromagnetic", "net spin moment": 0.0, "spin moment of Mn": 4.38}}, {"method": "PBE+D3", "program": "our DFT code", "qualified_as": {"net spin moment": "in its own antiferromagnetic order"}, "caution": "Some of these results are doubtful; see the notes after them.", "values": {"magnetic order": "antiferromagnetic", "net spin moment": 0.0, "spin moment of Mn": 4.36}, "vCPU_hours": 0.37, "longest_run": "Our DFT code, PBE+D3 relaxation (6 atoms, 288 k-points, spin-polarised, 6 steps): 19 s on 16 vCPUs (AMD EPYC)"}, {"method": "rev-vdW-DF2", "program": "VASP 6.6.1", "qualified_as": {"net spin moment": "in its own antiferromagnetic order"}, "values": {"magnetic order": "antiferromagnetic", "net spin moment": 0.0, "spin moment of Mn": 4.37}}, {"method": "revPBE+D3", "program": "our DFT code", "qualified_as": {"net spin moment": "in its own antiferromagnetic order"}, "caution": "Some of these results are doubtful; see the notes after them.", "values": {"magnetic order": "antiferromagnetic", "net spin moment": 0.0, "spin moment of Mn": 4.38}, "vCPU_hours": 0.58, "longest_run": "Our DFT code, revPBE+D3 single point with band energies (12 atoms, 216 k-points, bands at 50 k-points, spin-polarised): 39 s on 16 vCPUs (Intel Xeon)"}, {"method": "rVV10", "program": "VASP 6.6.1", "qualified_as": {"net spin moment": "in its own antiferromagnetic order"}, "values": {"magnetic order": "antiferromagnetic", "net spin moment": 0.0, "spin moment of Mn": 4.37}}, {"method": "vdW-DF-cx", "program": "VASP 6.6.1", "qualified_as": {"net spin moment": "in its own antiferromagnetic order"}, "values": {"magnetic order": "antiferromagnetic", "net spin moment": 0.0, "spin moment of Mn": 4.37}}, {"method": "vdW-DF2", "program": "VASP 6.6.1", "qualified_as": {"net spin moment": "in its own antiferromagnetic order"}, "values": {"magnetic order": "antiferromagnetic", "net spin moment": 0.0, "spin moment of Mn": 4.43}}, {"method": "vdW-DF3-opt2", "program": "VASP 6.6.1", "qualified_as": {"net spin moment": "in its own antiferromagnetic order"}, "values": {"magnetic order": "antiferromagnetic", "net spin moment": 0.0, "spin moment of Mn": 4.35}}], "meta-GGAs": [{"method": "LAK", "program": "VASP 6.6.1", "qualified_as": {"net spin moment": "in its own antiferromagnetic order"}, "values": {"magnetic order": "antiferromagnetic", "net spin moment": 0.0, "spin moment of Mn": 4.54}}, {"method": "MS2", "program": "VASP 6.6.1", "qualified_as": {"net spin moment": "in its own antiferromagnetic order"}, "values": {"magnetic order": "antiferromagnetic", "net spin moment": 0.0, "spin moment of Mn": 4.47}}, {"method": "revTPSS", "program": "VASP 6.6.1", "qualified_as": {"net spin moment": "in its own antiferromagnetic order"}, "caution": "Some of these results are doubtful; see the notes after them.", "values": {"magnetic order": "antiferromagnetic", "net spin moment": 0.0, "spin moment of Mn": 4.43}, "notes_on_the_results": {"notes": ["By our own fit to the orders' energies, the Mn–Mn pairs at 3.85 Å favour opposed spins, yet this order has 1/3 of them parallel. So a non-collinear order, which this search leaves out, may be lower."]}}, {"method": "r²SCAN", "program": "our DFT code", "qualified_as": {"net spin moment": "in its own antiferromagnetic order"}, "values": {"magnetic order": "antiferromagnetic", "net spin moment": 0.0, "spin moment of Mn": 4.51}, "vCPU_hours": 0.45, "longest_run": "Our DFT code, r²SCAN relaxation (12 atoms, 144 k-points, spin-polarised, 4 steps): 25 s on 16 vCPUs (AMD EPYC)"}, {"method": "r²SCAN", "program": "VASP 6.6.1", "qualified_as": {"net spin moment": "in its own antiferromagnetic order"}, "values": {"magnetic order": "antiferromagnetic", "net spin moment": 0.0, "spin moment of Mn": 4.51}}, {"method": "r²SCAN", "program": "ABINIT 10.8.3", "qualified_as": {"magnetic order": "undecided"}, "values": {"magnetic order": "ferromagnetic", "net spin moment": 5.0, "spin moment of Mn": 4.52}}, {"method": "r²SCAN+D3", "program": "our DFT code", "qualified_as": {"net spin moment": "in its own antiferromagnetic order"}, "caution": "Some of these results are doubtful; see the notes after them.", "values": {"magnetic order": "antiferromagnetic", "net spin moment": 0.0, "spin moment of Mn": 4.49}, "vCPU_hours": 0.36, "longest_run": "Our DFT code, r²SCAN+D3 single point with band energies (12 atoms, 144 k-points, bands at 44 k-points, spin-polarised): 18 s on 16 vCPUs (AMD EPYC)"}, {"method": "r²SCAN+D4", "program": "our DFT code", "qualified_as": {"net spin moment": "in its own antiferromagnetic order"}, "values": {"magnetic order": "antiferromagnetic", "net spin moment": 0.0, "spin moment of Mn": 4.5}, "vCPU_hours": 0.34, "longest_run": "Our DFT code, r²SCAN+D4 single point with band energies (12 atoms, 144 k-points, bands at 76 k-points, spin-polarised): 17 s on 16 vCPUs (Intel Xeon)"}, {"method": "r²SCAN+rVV10", "program": "our DFT code", "qualified_as": {"net spin moment": "in its own antiferromagnetic order"}, "values": {"magnetic order": "antiferromagnetic", "net spin moment": 0.0, "spin moment of Mn": 4.49}, "vCPU_hours": 0.51, "longest_run": "Our DFT code, r²SCAN+rVV10 single point with band energies (12 atoms, 144 k-points, bands at 76 k-points, spin-polarised): 34 s on 16 vCPUs (Intel Xeon)"}, {"method": "SCAN", "program": "VASP 6.6.1", "qualified_as": {"net spin moment": "in its own antiferromagnetic order"}, "values": {"magnetic order": "antiferromagnetic", "net spin moment": 0.0, "spin moment of Mn": 4.5}}], "functionals with a Hubbard U": [{"method": "PBE+U", "program": "our DFT code", "qualified_as": {"magnetic order": "undecided"}, "values": {"magnetic order": "ferromagnetic", "net spin moment": 5.0, "spin moment of Mn": 4.59}, "vCPU_hours": 0.14, "longest_run": "Our DFT code, PBE+U relaxation (6 atoms, 72 k-points, spin-polarised, 9 steps): 10 s on 4 vCPUs (AMD EPYC)"}, {"method": "r²SCAN+U+rVV10", "program": "our DFT code", "qualified_as": {"net spin moment": "in its own antiferromagnetic order"}, "values": {"magnetic order": "antiferromagnetic", "net spin moment": 0.0, "spin moment of Mn": 4.57}, "vCPU_hours": 0.25, "longest_run": "Our DFT code, r²SCAN+U+rVV10 relaxation (6 atoms, 288 k-points, spin-polarised, 5 steps): 13 s on 16 vCPUs (AMD EPYC)"}], "hybrid functionals": [{"method": "B3LYP", "program": "our DFT code", "qualified_as": {"magnetic order": "undecided", "net spin moment": "in its own antiferromagnetic order"}, "caution": "Some of these results are doubtful; see the notes after them.", "values": {"magnetic order": "antiferromagnetic", "net spin moment": 0.0, "spin moment of Mn": 4.55}, "vCPU_hours": 3.6, "longest_run": "Our DFT code, B3LYP relaxation (12 atoms, 16 k-points, spin-polarised, 19 steps): 4.1 min on 16 vCPUs (Intel Xeon)"}, {"method": "HSE06", "program": "our DFT code", "qualified_as": {"magnetic order": "undecided", "net spin moment": "in its own antiferromagnetic order"}, "values": {"magnetic order": "antiferromagnetic", "net spin moment": 0.0, "spin moment of Mn": 4.57}, "vCPU_hours": 2.3, "longest_run": "Our DFT code, HSE06 relaxation (12 atoms, 16 k-points, spin-polarised, 8 steps): 2.0 min on 16 vCPUs (Intel Xeon)"}, {"method": "HSE06+D3", "program": "our DFT code", "qualified_as": {"magnetic order": "its energy against the other sort of order wasn't established", "net spin moment": "in its own antiferromagnetic order"}, "caution": "Some of these results are doubtful; see the notes after them.", "values": {"magnetic order": "antiferromagnetic", "net spin moment": 0.0, "spin moment of Mn": 4.54}, "vCPU_hours": 1.6, "longest_run": "Our DFT code, HSE06+D3 single point (12 atoms, 16 k-points, spin-polarised): 72 s on 16 vCPUs (AMD EPYC)"}, {"method": "HSEsol", "program": "our DFT code", "qualified_as": {"magnetic order": "its energy against the other sort of order wasn't established", "net spin moment": "in its own antiferromagnetic order"}, "values": {"magnetic order": "antiferromagnetic", "net spin moment": 0.0, "spin moment of Mn": 4.53}, "vCPU_hours": 4.0, "longest_run": "Our DFT code, HSEsol relaxation (12 atoms, 16 k-points, spin-polarised, 7 steps): 7.0 min on 16 vCPUs (Intel Xeon)"}, {"method": "PBE0", "program": "our DFT code", "qualified_as": {"magnetic order": "undecided", "net spin moment": "in its own antiferromagnetic order"}, "values": {"magnetic order": "antiferromagnetic", "net spin moment": 0.0, "spin moment of Mn": 4.57}, "vCPU_hours": 2.5, "longest_run": "Our DFT code, PBE0 relaxation (12 atoms, 9 k-points, spin-polarised, 6 steps): 1.8 min on 16 vCPUs (Intel Xeon)"}, {"method": "r²SCAN0", "program": "our DFT code", "qualified_as": {"magnetic order": "undecided", "net spin moment": "in its own antiferromagnetic order"}, "values": {"magnetic order": "antiferromagnetic", "net spin moment": 0.0, "spin moment of Mn": 4.61}, "vCPU_hours": 2.0, "longest_run": "Our DFT code, r²SCAN0 single point (12 atoms, 16 k-points, spin-polarised): 2.7 min on 16 vCPUs (AMD EPYC)"}, {"method": "r²SCANh", "program": "our DFT code", "qualified_as": {"net spin moment": "in its own antiferromagnetic order"}, "values": {"magnetic order": "antiferromagnetic", "net spin moment": 0.0, "spin moment of Mn": 4.55}, "vCPU_hours": 1.8, "longest_run": "Our DFT code, r²SCANh single point (12 atoms, 16 k-points, spin-polarised): 2.3 min on 16 vCPUs (AMD EPYC)"}]}, "without_a_value": [{"methods": ["AM05 in VASP", "OFR2 in VASP"], "why": "It gave no result. The electrons did not reach self-consistency."}, {"methods": ["r²SCAN-L in VASP"], "why": "Our set-up doesn't run it."}], "notes_on_the_results": {"notes_on_several_methods": [{"methods": ["BLYP", "revPBE", "revTPSS", "B3LYP"], "note": "Its relaxation moved far from the starting structure, so its bonding may differ from the real crystal's."}, {"methods": ["BLYP", "revPBE", "RPBE", "B3LYP"], "note": "Its layers, chains or molecules are all but unbound in this functional, so its volume probably depends on where the relaxation stopped."}, {"methods": ["PBE+D3", "revPBE+D3", "r²SCAN+D3", "HSE06+D3"], "note": "D3's coefficients change steeply with this crystal's size, which may have given it a false cell, energy, modulus or magnetic order."}]}}